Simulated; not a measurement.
{"formula": "RbTcO3", "space_group": "P-1", "property": "band gap", "method": {"name": "HSE06, without phonons or spin–orbit coupling", "program": "dft", "known_error": "In our one test on a magnet of a 4d or 5d metal HSE06's gap was about 2 eV wider than the measured one, and in 44 magnetic insulators of 3d metals it missed by 0.7 eV on average."}, "notes": ["Excitations within a partly filled d shell can absorb light far below this gap.", "An atomic sphere holds only a third to three quarters of a 4d or 5d ion's spin.", "Coordinates of k are in the reciprocal axes of the conventional cell.", "The remaining notes are on the crystal's structure and ground state.", "r²SCAN can choose the wrong magnetic order, or give one to a crystal that really has none."], "caution": "The crystal's structure or ground state is in some doubt; see the notes after the results.", "structure": {"cell": {"a": 5.121, "b": 6.24, "c": 6.718, "alpha": 114.88, "beta": 98.5, "gamma": 91.96}, "sites": [["Rb", "2i", 0.2455, 0.321, 0.1751], ["Tc", "2i", 0.2284, 0.9717, 0.5547], ["O", "2i", 0.01, 0.778, 0.2889], ["O", "2i", 0.2555, 0.8816, 0.7706], ["O", "2i", 0.4636, 0.2142, 0.5689]], "relaxed_in": "r²SCAN", "starting_structure": "a calculated one from the Alexandria database"}, "values": {"band_gap_eV": 2.56, "gap_type": "indirect", "valence_top_at": "zone-boundary point k = (0.5, −0.5, 0)", "conduction_bottom_at": "zone-boundary point k = (0, 0, 0.5)", "least_direct_gap_eV": 2.77, "least_direct_gap_at": "zone-boundary point k = (0.5, −0.5, 0)", "sizes_of_the_largest_moments_within_atomic_spheres_μB": {"Tc": 0.46, "O": 0.13}}, "ground_state": {"method": "r²SCAN", "program": "dft", "energy_above_hull_meV_per_atom": 8, "band_gap_eV": 1.21, "magnetic_order": "antiferromagnetic"}, "notes_on_the_results": {"notes": ["The remaining notes are on the crystal's structure and ground state.", "Learned potentials relaxed some other structures of this formula and put them higher, and DFT didn't calculate them, so one may still be lower."]}, "run_times": {"this_property": ["HSE06 single point with band energies (10 atoms, 36 k-points, bands at 6 k-points, spin-polarised): 1.8 min on 16 vCPUs (Intel Xeon)."]}}